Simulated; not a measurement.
{"formula": "Y2RuGa", "space_group": "P4/mmm", "property": "Mössbauer parameters", "of": {"nucleus": "99Ru"}, "method": {"name": "r²SCAN", "program": "dft", "known_error": "In our tests its isomer shifts missed 11 measured ones by 0.06 mm/s on average, of a range of 1.9."}, "notes": ["The parameters are for atoms at rest. Velocities are for the γ ray of 89.4 keV. The coupling is eQVzz, for the excited level's tabulated quadrupole moment Q of +231 mb (Stone, IAEA, INDC(NDS)-0833, 2021).", "The isomer shift is against Ru metal, from the density at the nucleus by a straight line that is fitted to the measured shifts of 11 sites. Four of those are complex ions, which we calculated in salts of our own choice. We haven't compared this nucleus's calculated couplings with measured ones."], "caution": "The crystal's structure or ground state is in some doubt; see the notes after the results.", "structure": {"cell": {"a": 3.489, "c": 6.99}, "sites": [["Y", "2g", 0, 0, 0.2334], ["Ru", "1c", 0.5, 0.5, 0], ["Ga", "1d", 0.5, 0.5, 0.5]], "relaxed_in": "r²SCAN", "starting_structure": "a calculated one, made by putting other elements into a structure from the Materials Project or the Crystallography Open Database and relaxing it with the learned potential PET-OMat"}, "values": {"sites": {"Ru": {"isomer_shift_mm_per_s": -0.14, "quadrupole_coupling_mm_per_s": 0.33, "Vzz_1e21_V_per_m2": 4.24, "asymmetry": 0, "Vzz_axis": "along c"}}}, "ground_state": {"method": "r²SCAN", "program": "dft", "energy_above_hull_meV_per_atom": 41, "magnetic_order": "none"}, "notes_on_the_results": {"notes": ["By Löwdin's projections, Ru's d orbitals hold 7.49 electrons, and dxy + dx²−y² − (dxz + dyz)/2 − dz² is +0.01, with z along the axis of Vzz. These counts move charge from anions to cations, so they compare only between sites with like neighbours, and to about 0.03 electron. A positive imbalance makes Vzz more positive, but uneven p orbitals, which aren't counted, often outweigh it.", "The remaining notes are on the crystal's structure and ground state.", "Learned potentials relaxed some other structures of this formula and put them higher, and DFT didn't calculate them, so one may still be lower."]}, "run_times": {"this_property": ["r²SCAN single point with electric field gradients (4 atoms, 11,264 k-points): 13 s on 16 vCPUs (AMD EPYC).", "r²SCAN single point with electric field gradients (4 atoms, 4,624 k-points): 24 s on 4 vCPUs (AMD EPYC).", "r²SCAN single point (4 atoms, 2,560 k-points): 23 s on 4 vCPUs (AMD EPYC).", "Together these used 6.6 vCPU-minutes."]}}